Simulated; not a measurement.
{"formula": "CaFe6Ge6", "space_group": "P6/mmm", "property": "plasma frequency and Fermi velocity", "method": {"name": "r²SCAN", "program": "The DFT code and BoltzTraP2 26.3.1", "known_error": "In our tests on 28 metals, its plasma frequencies missed the measured ones by 13% in the median and were mostly too high, most of all in the magnets Fe and FeSn, at 1.7 and 2.6 times the measured."}, "notes": ["BoltzTraP2 interpolated the bands from 259 irreducible k-points. The sums over the Fermi surface are at 300 K, without spin–orbit coupling. The plasma frequency is Drude's, unscreened. All electrons are taken to have one mean free path λ, which isn't calculated. Correlations that make electrons heavier are left out.", "These are the figures of the magnetic order that is given, and can change much with that order.", "The remaining notes are on the crystal's structure and ground state.", "r²SCAN puts the magnetic metals Cr, Fe and Co too low in energy beside many of their compounds, so one that has been made can seem unstable, most of all where that element is among its competing phases.", "r²SCAN can give a metal moments that are too large, or that the real one lacks, and can choose the wrong order."], "values": {"plasma_frequency_eV": 1.81, "rms_fermi_velocity_1e5_m_per_s": 2.66, "resistivity_times_mean_free_path_1e-16_ohm_m2": 41.7, "lowest_plasma_frequency_eV": 1.63, "highest_plasma_frequency_eV": 1.89, "resistivity_times_mean_free_path_along_best_axis_1e-16_ohm_m2": 39.6, "resistivity_times_mean_free_path_along_worst_axis_1e-16_ohm_m2": 46.4}, "structure": {"cell": {"a": 5.12, "c": 8.164}, "sites": [["Ca", "1a", 0, 0, 0], ["Fe", "6i", 0.5, 0, 0.2507], ["Ge", "2c", "1/3", "2/3", 0], ["Ge", "2d", "1/3", "2/3", 0.5], ["Ge", "2e", 0, 0, 0.3466]], "relaxed_in": "r²SCAN", "starting_structure": "a guess, made by putting other elements into another crystal's structure, and relaxing or resizing it with learned potentials"}, "ground_state": {"method": "r²SCAN", "program": "dft", "energy_above_hull_meV_per_atom": 26, "magnetic_order": "antiferromagnetic"}, "notes_on_the_results": {"notes": ["The plasma frequency is 1.89 eV in the ab plane and 1.63 along c, with a root mean square of 1.81. On their own k-mesh, these sums have 0.25 states per eV and atom at the Fermi level.", "The resistivity times λ is 39.6 × 10⁻¹⁶ Ω m² in the ab plane and 46.4 along c, with a harmonic mean of 41.7."]}, "run_times": {"this_property": ["r²SCAN single point with band energies, 5 runs (13 atoms, 600 k-points, spin-polarised): from 29 s (bands at 48 k-points) to 70 s (bands at 320 k-points) on 16 vCPUs (AMD EPYC), summing to 4.1 min.", "BoltzTraP2, band interpolation and Boltzmann transport, 3 runs (13 atoms): from 5 s (10 bands, 48 irreducible k-points) to 6 s (12 bands, 259 irreducible k-points) on 4 vCPUs (AMD EPYC), summing to 16 s.", "Together these used 67 vCPU-minutes."]}}